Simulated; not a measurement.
{"formula": "VCrAl", "space_group": "P3m1", "property": "electric field gradients and quadrupole couplings", "method": {"name": "r²SCAN", "program": "dft", "known_error": "In our tests on 74 crystals, none a known magnet or with a U, 83 quadrupole couplings lay typically 10% from the measured ones, but small ones can be far off, and in four salts with nearly degenerate d orbitals Fe's Mössbauer splittings were mostly 1.6 to 3 times too large."}, "notes": ["The gradients are for atoms at rest. Vzz is the tensor's principal value of largest size. A coupling is the size of eQVzz/h, for the isotope's tabulated quadrupole moment Q (Stone, IAEA, INDC(NDS)-0833, 2021).", "The gradients are those of the magnetic state, whose order, uneven filling of the orbitals or slight distortion can give a site a gradient or an asymmetry that the structure's symmetry forbids. Where it makes a site's atoms differ, the largest is given. An NQR line leaves out the hyperfine field of that order, which would split it.", "The remaining notes are on the crystal's structure and ground state.", "r²SCAN puts the magnetic metals Cr, Fe and Co too low in energy beside many of their compounds, so one that has been made can seem unstable, most of all where that element is among its competing phases.", "r²SCAN can give a metal moments that are too large, or that the real one lacks, and can choose the wrong order."], "caution": "Some of these results are doubtful; see the notes after them.", "structure": {"cell": {"a": 4.248, "c": 2.627}, "sites": [["V", "1a", 0, 0, 0], ["Cr", "1b", "1/3", "2/3", 0.2475], ["Al", "1c", "2/3", "1/3", 0.6141]], "relaxed_in": "r²SCAN", "starting_structure": "a calculated one from the Alexandria database"}, "values": {"sites": {"V": {"Vzz_1e21_V_per_m2": -1.31, "asymmetry": 0.0, "isotope": "51V", "quadrupole_coupling_size_MHz": 1.64, "highest_NQR_line_MHz": 0.352}, "Cr": {"Vzz_1e21_V_per_m2": -0.59, "asymmetry": 0.0, "isotope": "53Cr", "quadrupole_coupling_size_MHz": 2.13, "highest_NQR_line_MHz": 1.06}, "Al": {"Vzz_1e21_V_per_m2": 1.16, "asymmetry": 0.0, "Vzz_axis": "along c (towards a neighbouring Al)", "isotope": "27Al", "quadrupole_coupling_size_MHz": 4.11, "highest_NQR_line_MHz": 1.23}}}, "ground_state": {"method": "r²SCAN", "program": "dft", "energy_above_hull_meV_per_atom": 66, "magnetic_order": "antiferromagnetic"}, "notes_on_the_results": {"notes": ["By Löwdin's projections, Al's p orbital along the axis of Vzz holds 0.77 electrons, and the two across it 0.91 each on average. These counts move charge from anions to cations, so they compare only between sites with like neighbours, and to about 0.03 electron. In our tests an imbalance of under 0.2 electron followed the gradient poorly.", "At V and Cr, a coarser mesh of k-points may change the gradient by up to a quarter, or by 0.04 × 10²¹ V/m² where it is small.", "The remaining notes are on the crystal's structure and ground state.", "Another structure of this formula, one from OQMD in space group I4mm, lies 43 meV per atom below the crystal."]}, "run_times": {"this_property": ["r²SCAN single point with electric field gradients, 2 runs (6 atoms, spin-polarised): 82 s (2,304 k-points) and 2.1 min (5,808 k-points) on 16 vCPUs (Intel Xeon).", "r²SCAN single point (6 atoms, 1,152 k-points, spin-polarised): 2.1 min on 4 vCPUs (Intel Xeon).", "Together these used 63 vCPU-minutes."]}}